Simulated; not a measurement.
{"formula": "Ba4Zn4N", "space_group": "I4/mmm", "property": "plasma frequency and Fermi velocity", "method": {"name": "r²SCAN", "program": "The DFT code and BoltzTraP2 26.3.1", "known_error": "In our tests on 28 metals, its plasma frequencies missed the measured ones by 13% in the median and were mostly too high, most of all in the magnets Fe and FeSn, at 1.7 and 2.6 times the measured."}, "notes": ["BoltzTraP2 interpolated the bands from 78 irreducible k-points. The sums over the Fermi surface are at 300 K, without spin–orbit coupling. The plasma frequency is Drude's, unscreened. All electrons are taken to have one mean free path λ, which isn't calculated. Correlations that make electrons heavier are left out."], "structure": {"cell": {"a": 7.911, "c": 8.689}, "sites": [["Ba", "8h", 0.2486, 0.2486, 0], ["Zn", "4d", 0, 0.5, 0.25], ["Zn", "4e", 0, 0, 0.2249], ["N", "2a", 0, 0, 0]], "relaxed_in": "r²SCAN", "starting_structure": "a calculated one, made by putting other elements into a structure from the Materials Project or the Crystallography Open Database and relaxing it with the learned potential PET-OMat"}, "values": {"plasma_frequency_eV": 4.0, "rms_fermi_velocity_1e5_m_per_s": 5.0, "resistivity_times_mean_free_path_1e-16_ohm_m2": 16.1, "lowest_plasma_frequency_eV": 3.62, "highest_plasma_frequency_eV": 4.18, "resistivity_times_mean_free_path_along_best_axis_1e-16_ohm_m2": 15.3, "resistivity_times_mean_free_path_along_worst_axis_1e-16_ohm_m2": 17.9}, "ground_state": {"method": "r²SCAN", "program": "dft", "energy_above_hull_meV_per_atom": 79, "magnetic_order": "none"}, "notes_on_the_results": {"notes": ["The plasma frequency is 4.18 eV in the ab plane and 3.62 along c, with a root mean square of 4.00. On their own k-mesh, these sums have 0.74 states per eV and atom at the Fermi level.", "The resistivity times λ is 15.3 × 10⁻¹⁶ Ω m² in the ab plane and 17.9 along c, with a harmonic mean of 16.1."]}, "run_times": {"this_property": ["r²SCAN single point with band energies (9 atoms, 192 k-points, bands at 40 k-points): 19 s on 4 vCPUs (AMD EPYC).", "r²SCAN single point with band energies, 2 runs (9 atoms, 192 k-points): 11 s (bands at 78 k-points) and 22 s (bands at 320 k-points) on 16 vCPUs (AMD EPYC).", "BoltzTraP2, band interpolation and Boltzmann transport, 2 runs (9 atoms, 5 bands): 6 s (78 irreducible k-points) and 7 s (40 irreducible k-points) on 4 vCPUs (AMD EPYC).", "Together these used 11 vCPU-minutes."]}}